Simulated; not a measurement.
{"formula": "NiRh2InC", "space_group": "P4/mmm", "property": "optical response and colour of a metal", "method": {"name": "r²SCAN", "program": "dft", "known_error": "In our tests on 21 metals, its reflectance near 633 nm missed the measured one by 4 percentage points in the median, but by 19 to 28 in copper, TiN and AuAl₂, and in an earlier test by 38 in VN."}, "notes": ["The spectrum is that of independent particles, without local fields or spin–orbit coupling. The free electrons' damping isn't calculated, but taken as 0.1 eV. The transitions between bands are smeared by 0.1 eV, and their lifetimes, which would smooth peaks and dips, are left out.", "A reflectance is a flat surface's at normal incidence, and the colour is that of its mirror reflection in daylight. They and ε are means over polarisations. The film is free-standing and has that mean ε, and the sunlight is AM1.5G. The sphere is far smaller than the wavelength, and a value for a range is a mean over photon energy.", "The lowest plasmon is taken as the first energy at which ε₁ rises through zero with an ε₂ under 2, or under 5 if that zero is sharp. The strongest peak of energy loss can lie far higher. Over 8 eV ε₁ often grazes zero, so the plasmon can be many eV wide, and another zero could have counted. Its energy hasn't been tested against measurement."], "structure": {"cell": {"a": 4.074, "c": 3.886}, "sites": [["Ni", "1a", 0, 0, 0], ["Rh", "2e", 0, 0.5, 0.5], ["In", "1c", 0.5, 0.5, 0], ["C", "1b", 0, 0, 0.5]], "relaxed_in": "r²SCAN", "starting_structure": "a calculated one from the Alexandria database"}, "values": {"unscreened_plasma_energy_of_free_electrons_eV": 3.4, "least_unscreened_plasma_energy_over_polarisations_eV": 3.26, "polarisation_of_plasmon_and_onset": "along c", "lowest_plasmon_eV": 15.27, "interband_onset_eV": null, "reflectance_percent": {"450 nm": 43, "550 nm": 48, "633 nm": 46, "650 nm": 47}, "permittivity_at_633_nm": {"ε1": 2.3, "ε2": 15}, "interband_ε2": {"0.5 eV": 31, "0.75 eV": 34, "1 eV": 33, "1.25 eV": 24, "1.5 eV": 23, "2 eV": 14, "3 eV": 11, "5 eV": 11}, "colour_CIELAB": {"L*": 74, "a*": -4, "b*": 4, "C*": 6}, "sunlight_absorbed_by_an_opaque_piece_percent": 48, "daylight_through_a_10_nm_film_percent": 29, "width_of_hyperbolic_range_eV": 0.0, "absorption_of_a_small_sphere_in_water_um2_per_um3": {"400 to 700 nm": 17, "700 to 1350 nm": 5.7}, "mean_interband_ε2_from_800_to_2500_nm": 29}, "ground_state": {"method": "r²SCAN", "program": "dft", "energy_above_hull_meV_per_atom": 87, "magnetic_order": "none"}, "notes_on_the_results": {"notes": ["The free electrons' plasma energy is 3.40 eV (3.3 across c and 3.7 along c). The plasmon is given for light polarised along c, where the crystal conducts best. That polarisation's ε₁ first rises through zero at 0.63 eV, but with an ε₂ of 37 that is too damped to count as a plasmon. The lowest zero that is sharp, or has little loss, is the plasmon at 15.27 eV.", "Up to 8 eV, the mean ε₂ of the transitions between bands has local peaks of 40 at 0.9 eV and 12 at 4.8 eV. For light polarised along c, the ε₂ of the transitions between bands is already over 1 at 0.3 eV, the lowest energy that is looked at, so no onset is given. A clear window, in which it stays under 1 just above the plasmon, is looked for only where the plasmon lies under 5 eV.", "At 633 nm, depending on the polarisation, it reflects 47% across c and 43% along c, a contrast of 5 points by the unrounded values.", "Between 0.5 and 5 eV, a small sphere of it in water absorbs with its most prominent peak at 3.24 eV, where its cross-section for each volume is 30 μm² per μm³ and ε is 1.0 + 8.1i for the polarisation that absorbs most. By 5 eV that cross-section has risen further, to 39. The sphere's plasmon needs ε₁ near −3.5 and a small ε₂.", "From 0.94 eV to 1.71 eV, ε₁ is negative for one polarisation and positive for another, and that is the widest of several such stretches. But to count as hyperbolic it has to be larger in size than ε₂ in both, and no such range is 0.05 eV wide. Within that stretch it comes nearest at 1.34 eV, where ε is 8.0 + 21i across c and −9.0 + 24i along c."]}, "run_times": {"this_property": ["r²SCAN single point with independent-particle optics (5 atoms, 896 k-points, 448-point k-mesh for the optics, 73 bands, k·p interpolation between the k-points): 41 s on 4 vCPUs (AMD EPYC)."]}}